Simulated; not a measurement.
{"material": "amorphous SiO₂/largely crystalline HfO₂ with an oxide layer of 75% Ac and 25% Lu", "family": "dipole layers between amorphous silica and largely crystalline hafnia", "design": {"dopant": "Ac", "codopant": "Lu", "share": 25}, "added_cations_1e14_per_cm2": {"Ac": 5.44, "Lu": 1.81}, "method": "Learned potentials made this structure. NEP89 quenched the two films, and PET-MAD relaxed them, and then, with every mass set to 25 u, melted the middle of the stack at 5000 K, held it at 3200 K for 4.5 ps, cooled it to 1400 K in 9 ps and then to 100 K, and relaxed it. r²SCAN at 500 eV (PAW, Γ point, dipole correction) then relaxed it for up to 12 steps, towards 0.12 eV/Å. Atoms tagged 0 stayed where the potentials put them, and those tagged 2 moved as one body. The undoped stacks' and crystalline oxides' values were calculated beforehand in the DFT code, with the same PAW files. A threshold shift is the vacuum step of a blank, which is the same stack with a layer of HfO₂, less this stack's.", "check_against_measurements": "This method missed its check: for six elements, differences between mean shifts were 0.32 V off, where 0.25 was allowed and predicting no change gives 0.44. That supports a large change's direction, and not its size. The other quantities are unchecked. No measured shift was compared for Ac. No measured shift was compared for Lu.", "limits": "There is no silicon channel, gate metal or fixed charge, and the layer was put at the interface by hand. The potentials have no explicit long-range electrostatics. PET-MAD's energies favour large dipoles more than r²SCAN's do, so it probably exaggerates differences between layers. The slab's free faces can set its gap. The melt's height is fixed by an assumed volume for each oxide, which the added thickness mostly repeats.", "note": "This is one small glass. Its step scatters from glass to glass by 0.6 to 1.2 V, depending on the layer, so only the mean of many is a prediction. A state's shares are as the DFT code divides it among the atoms, and another division would give other shares.", "zero_of_the_shifts": "The blank only adds HfO₂ to HfO₂, which should shift nothing, yet its vacuum step lies 0.26 ± 0.05 V from that of the stack with no layer, for an unknown cause. So the zero of these shifts is unsure by about that much, and those from the blank were mostly more negative than the measured ones.", "threshold_shift_of_all_cells_V": {"mean": -0.499, "standard_error": 0.071, "cells": 128, "mean_from_the_stack_with_no_layer": -0.234}, "r2SCAN": {"vacuum_step_hafnia_less_silica_eV": -1.014, "slab_gap_eV": 3.826, "highest_filled_state_shares": {"O": 0.91, "Si": 0.0, "Hf": 0.01, "Ac": 0.03, "Lu": 0.04}, "lowest_empty_state_shares": {"O": 0.42, "Si": 0.0, "Hf": 0.57, "Ac": 0.01, "Lu": 0.0}, "threshold_shift_V": 0.038, "largest_force_left_eV_per_angstrom": 0.111, "dopants": {"Ac": {"effective_coordination_number": 5.61, "oxygen_bond_angstrom": 2.542, "share_of_its_oxygens_on_Si": 0.52, "share_of_its_oxygens_on_Hf": 0.58}, "Lu": {"effective_coordination_number": 5.72, "oxygen_bond_angstrom": 2.226, "share_of_its_oxygens_on_Si": 0.25, "share_of_its_oxygens_on_Hf": 0.67}}, "Si_O_Si_bridges": 40, "oxygens_on_one_Si": 16, "O_O_bonds": 0}, "structure_from_the_learned_potentials": {"cell_angstrom": [10.5, 10.5, 30.0], "elements": "O O O O O O Si O Si Si Si O O O O O Si Si Si O O O O O O Si Si Si O O O Si O O O O Si O O O O Si O O O O Si Si O O Si Si O O Si O O O O O Si Si Si Si O O O Si O O O Si O O Hf O O Hf O Hf O O O Hf O Hf O O O O Hf O Hf Hf Hf Hf O O O O O O Hf O O O Hf O Hf O O O O Hf O O Hf Hf O O O Hf O O Hf O Hf O O O Hf Hf O O O Hf Hf O O O O Hf O O Ac O O O Ac Ac O O Ac O O O Lu O Lu O Ac O O Ac", "tags": "10111001101101000101001001100010000101111001000010001111001111100101010121112212222122111221211121121122211112112222121221122112211122122111222111111111111111111111", "positions_angstrom": [[7.972, 2.755, 9.801], [5.072, 6.774, 6.556], [3.916, 6.732, 10.482], [9.392, 2.434, 13.34], [0.138, 4.655, 14.211], [7.881, 7.636, 6.219], [1.552, 8.604, 6.561], [6.33, 7.545, 11.098], [2.985, 5.617, 9.758], [4.148, 9.952, 6.394], [5.766, 1.459, 13.196], [4.334, 7.918, 12.782], [2.979, 3.093, 6.463], [1.684, 1.522, 11.968], [3.766, 5.393, 8.286], [9.77, 1.144, 8.65], [4.413, 2.364, 6.695], [6.275, 2.047, 16.335], [8.202, 1.289, 9.054], [2.821, 4.299, 10.634], [1.189, 4.68, 8.045], [5.832, 3.13, 6.387], [8.692, 7.921, 10.098], [2.469, 7.542, 7.426], [9.342, 5.638, 5.498], [1.502, 4.434, 15.093], [3.187, 0.921, 11.936], [9.357, 4.074, 5.944], [6.7, 7.83, 8.41], [0.802, 9.751, 7.425], [1.439, 6.345, 9.81], [0.252, 5.694, 8.906], [4.373, 0.968, 5.846], [9.897, 6.681, 7.906], [2.63, 5.498, 5.963], [7.403, 5.562, 9.678], [3.447, 0.871, 8.848], [7.758, 4.09, 14.368], [0.195, 9.794, 9.959], [6.803, 2.47, 12.456], [8.699, 10.041, 14.661], [7.42, 2.819, 6.667], [1.883, 1.278, 8.664], [5.344, 5.554, 12.51], [0.444, 3.66, 5.856], [4.423, 2.023, 8.283], [1.805, 4.212, 6.588], [0.62, 0.262, 8.664], [4.312, 1.896, 12.585], [3.784, 10.035, 7.986], [9.432, 7.019, 6.365], [6.34, 7.835, 6.833], [9.234, 9.446, 12.147], [9.87, 4.71, 9.836], [7.264, 7.203, 9.79], [2.21, 8.456, 14.563], [8.34, 2.939, 5.258], [7.462, 1.465, 7.6], [3.046, 10.163, 12.971], [3.657, 0.549, 10.426], [4.937, 6.855, 11.707], [8.314, 4.306, 10.163], [3.619, 8.903, 13.873], [3.541, 6.37, 7.011], [8.438, 3.956, 7.342], [8.002, 10.478, 9.975], [2.795, 9.296, 5.688], [8.046, 3.339, 12.976], [5.598, 9.187, 6.269], [6.129, 10.446, 12.986], [0.24, 7.899, 5.822], [9.188, 9.42, 10.552], [7.759, 3.159, 22.723], [8.818, 5.396, 17.231], [0.576, 6.829, 20.82], [4.744, 9.068, 15.008], [7.759, 10.16, 22.724], [3.921, 1.406, 23.221], [5.48, 8.389, 21.225], [1.255, 6.655, 24.316], [7.803, 1.408, 24.681], [10.287, 6.657, 22.922], [10.286, 3.156, 22.924], [8.284, 3.185, 20.473], [2.55, 4.905, 24.692], [1.256, 3.155, 24.316], [6.588, 1.754, 20.563], [5.735, 1.98, 14.762], [9.383, 1.375, 21.01], [7.802, 4.907, 24.679], [6.51, 3.154, 24.31], [4.042, 1.444, 21.132], [9.173, 4.906, 23.208], [9.445, 3.213, 15.39], [1.795, 7.369, 16.269], [5.678, 10.409, 20.766], [0.109, 1.405, 24.736], [4.304, 9.919, 19.38], [10.146, 6.792, 19.055], [5.363, 1.404, 24.742], [5.878, 6.274, 15.897], [1.093, 0.365, 19.403], [1.256, 10.154, 24.316], [0.109, 4.906, 24.738], [2.509, 6.658, 22.735], [2.509, 7.306, 20.08], [0.05, 4.919, 18.233], [9.104, 4.889, 21.148], [8.902, 7.55, 17.51], [10.285, 10.155, 22.925], [7.58, 8.568, 16.428], [1.219, 4.953, 20.118], [5.034, 10.155, 22.929], [6.51, 6.654, 24.31], [2.55, 1.408, 24.693], [5.362, 8.404, 24.741], [3.211, 5.53, 19.314], [9.173, 1.406, 23.209], [6.674, 4.114, 19.645], [2.508, 3.16, 22.733], [7.76, 6.659, 22.723], [7.187, 7.623, 20.687], [4.184, 4.913, 21.125], [2.55, 8.407, 24.69], [3.922, 8.405, 23.219], [4.738, 6.238, 18.361], [9.702, 9.987, 20.152], [5.363, 4.905, 24.741], [7.802, 8.406, 24.678], [3.48, 3.408, 19.202], [2.396, 9.292, 19.413], [5.001, 3.171, 20.483], [0.108, 8.404, 24.738], [5.034, 3.155, 22.929], [1.863, 5.872, 17.746], [6.51, 10.154, 24.311], [9.173, 8.405, 23.208], [9.117, 8.158, 21.128], [5.554, 3.39, 16.852], [7.393, 9.592, 19.996], [5.034, 6.654, 22.927], [3.921, 4.905, 23.22], [2.508, 10.161, 22.734], [7.904, 2.364, 16.44], [7.161, 8.591, 13.802], [2.605, 8.686, 17.541], [7.258, 7.075, 18.79], [9.785, 3.238, 19.064], [1.045, 3.784, 12.02], [5.318, 8.545, 17.302], [2.389, 3.404, 14.235], [0.818, 8.848, 20.718], [4.871, 4.641, 14.601], [9.44, 9.483, 18.232], [6.276, 0.566, 16.974], [0.686, 3.926, 16.473], [6.514, 5.193, 17.67], [10.232, 1.429, 15.688], [8.53, 0.194, 16.61], [10.4, 7.571, 16.17], [1.459, 2.471, 20.483], [8.464, 4.353, 11.784], [2.477, 5.729, 15.221], [0.222, 0.113, 13.706]]}, "structure_after_r2SCAN": {"cell_angstrom": [10.5, 10.5, 30.0], "elements": "O O O O O O Si O Si Si Si O O O O O Si Si Si O O O O O O Si Si Si O O O Si O O O O Si O O O O Si O O O O Si Si O O Si Si O O Si O O O O O Si Si Si Si O O O Si O O O Si O O Hf O O Hf O Hf O O O Hf O Hf O O O O Hf O Hf Hf Hf Hf O O O O O O Hf O O O Hf O Hf O O O O Hf O O Hf Hf O O O Hf O O Hf O Hf O O O Hf Hf O O O Hf Hf O O O O Hf O O Ac O O O Ac Ac O O Ac O O O Lu O Lu O Ac O O Ac", "tags": "10111001101101000101001001100010000101111001000010001111001111100101010121112212222122111221211121121122211112112222121221122112211122122111222111111111111111111111", "positions_angstrom": [[7.973, 2.762, 9.78], [5.072, 6.774, 6.556], [3.902, 6.742, 10.497], [9.482, 2.486, 13.302], [0.183, 4.76, 14.209], [7.881, 7.636, 6.219], [1.552, 8.604, 6.561], [6.325, 7.554, 11.082], [2.994, 5.613, 9.77], [4.148, 9.952, 6.394], [5.813, 1.448, 13.211], [4.362, 7.842, 12.846], [2.979, 3.093, 6.463], [1.728, 1.547, 11.986], [3.766, 5.393, 8.286], [9.77, 1.144, 8.65], [4.413, 2.364, 6.695], [6.355, 2.135, 16.332], [8.202, 1.289, 9.054], [2.834, 4.278, 10.605], [1.189, 4.68, 8.045], [5.832, 3.13, 6.387], [8.703, 7.919, 10.065], [2.469, 7.542, 7.426], [9.342, 5.638, 5.498], [1.539, 4.54, 15.102], [3.228, 0.949, 11.936], [9.357, 4.074, 5.944], [6.7, 7.83, 8.41], [0.802, 9.751, 7.425], [1.439, 6.338, 9.81], [0.252, 5.694, 8.906], [4.373, 0.968, 5.846], [9.897, 6.681, 7.906], [2.63, 5.498, 5.963], [7.399, 5.568, 9.656], [3.447, 0.871, 8.848], [7.816, 4.087, 14.353], [0.195, 9.794, 9.95], [6.88, 2.422, 12.46], [8.715, 10.135, 14.643], [7.42, 2.819, 6.667], [1.883, 1.278, 8.664], [5.38, 5.495, 12.435], [0.444, 3.66, 5.856], [4.423, 2.023, 8.283], [1.805, 4.212, 6.588], [0.62, 0.262, 8.664], [4.359, 1.902, 12.604], [3.784, 10.035, 7.986], [9.432, 7.019, 6.365], [6.34, 7.835, 6.833], [9.255, 9.4, 12.142], [9.856, 4.704, 9.804], [7.268, 7.207, 9.793], [2.223, 8.512, 14.545], [8.34, 2.939, 5.258], [7.462, 1.465, 7.6], [3.112, 10.133, 12.892], [3.684, 0.575, 10.416], [4.957, 6.832, 11.708], [8.302, 4.314, 10.158], [3.65, 8.919, 13.855], [3.541, 6.37, 7.011], [8.438, 3.956, 7.342], [8.014, 10.476, 9.973], [2.795, 9.296, 5.688], [8.094, 3.333, 12.967], [5.598, 9.187, 6.269], [6.124, 10.429, 12.974], [0.24, 7.899, 5.822], [9.193, 9.412, 10.556], [7.759, 3.345, 22.77], [8.82, 5.556, 17.298], [0.599, 6.973, 20.857], [4.744, 9.146, 15.007], [7.758, 10.346, 22.771], [3.92, 1.592, 23.268], [5.479, 8.572, 21.302], [1.255, 6.841, 24.363], [7.802, 1.594, 24.728], [10.287, 6.843, 22.969], [10.286, 3.342, 22.971], [8.287, 3.36, 20.513], [2.55, 5.091, 24.739], [1.255, 3.341, 24.363], [6.589, 1.915, 20.639], [5.789, 2.009, 14.771], [9.395, 1.549, 21.066], [7.802, 5.093, 24.726], [6.509, 3.34, 24.358], [4.038, 1.628, 21.181], [9.172, 5.092, 23.255], [9.531, 3.24, 15.351], [1.812, 7.471, 16.281], [5.652, 10.58, 20.803], [0.109, 1.591, 24.784], [4.278, 10.066, 19.428], [10.18, 6.936, 19.104], [5.363, 1.59, 24.789], [5.915, 6.363, 15.905], [1.08, 0.513, 19.454], [1.255, 10.34, 24.364], [0.108, 5.092, 24.785], [2.509, 6.844, 22.782], [2.518, 7.461, 20.1], [0.055, 5.062, 18.249], [9.105, 5.07, 21.204], [8.93, 7.685, 17.569], [10.285, 10.341, 22.972], [7.633, 8.684, 16.467], [1.235, 5.103, 20.152], [5.033, 10.341, 22.976], [6.509, 6.84, 24.357], [2.55, 1.594, 24.74], [5.362, 8.59, 24.788], [3.228, 5.69, 19.335], [9.172, 1.592, 23.256], [6.684, 4.26, 19.675], [2.507, 3.346, 22.78], [7.76, 6.845, 22.77], [7.192, 7.826, 20.717], [4.177, 5.078, 21.174], [2.55, 8.593, 24.737], [3.922, 8.591, 23.266], [4.772, 6.389, 18.423], [9.732, 10.157, 20.194], [5.362, 5.091, 24.788], [7.801, 8.592, 24.725], [3.525, 3.584, 19.219], [2.387, 9.43, 19.409], [5.012, 3.351, 20.521], [0.108, 8.59, 24.785], [5.033, 3.341, 22.976], [1.874, 6.003, 17.781], [6.509, 10.34, 24.358], [9.173, 8.591, 23.255], [9.115, 8.349, 21.177], [5.653, 3.488, 16.849], [7.368, 9.766, 20.042], [5.034, 6.84, 22.974], [3.92, 5.091, 23.267], [2.507, 10.347, 22.781], [7.988, 2.426, 16.423], [7.18, 8.584, 13.877], [2.599, 8.813, 17.544], [7.279, 7.231, 18.846], [9.781, 3.407, 19.12], [1.028, 3.821, 12.032], [5.335, 8.702, 17.322], [2.431, 3.512, 14.251], [0.833, 8.994, 20.76], [4.886, 4.656, 14.591], [9.457, 9.609, 18.3], [6.347, 0.672, 17.012], [0.702, 4.046, 16.482], [6.541, 5.341, 17.672], [10.317, 1.474, 15.682], [8.6, 0.272, 16.594], [10.424, 7.686, 16.213], [1.468, 2.634, 20.519], [8.464, 4.37, 11.771], [2.514, 5.828, 15.269], [0.299, 0.065, 13.695]]}, "run_times": ["melt and quench of 2 cells with the learned potential PET-MAD, 64 runs (164 atoms): 3,224 to 7,169 s each on 4 vCPUs (AMD EPYC, Intel Xeon).", "r²SCAN relaxation, 128 runs (164 atoms): 343 to 2,541 s each on 16 vCPUs (AMD EPYC, Intel Xeon).", "HSE06 single point, 4 runs (164 atoms): 760 to 2,092 s each on 16 vCPUs (AMD EPYC, Intel Xeon)."]}